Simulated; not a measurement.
{"formula": "ZnSiSb2", "space_group": "I-42d", "property": "surface energy and band edges", "of": {"face": "(1 1 0)", "termination": "ZnSiSb2, with ZnSiSb2 at 2.13 Å beneath it as cut"}, "method": {"name": "r²SCAN+rVV10 on a slab, with HSE06 for the band edges that are marked so", "program": "dft", "known_error": "In our tests on ten faces, ionisation energies were on average 0.4 eV off in HSE06 and 0.8 in r²SCAN, and up to 1.1 and 1.7 too low (MgO), and seven faces' affinities 0.3 and 0.4 eV off on average, and up to 0.9 and 1.2; the surface energy is untested."}, "notes": ["The band edges are the crystal's own, and leave out the face's states in the gap.", "The cut breaks 3.9 Si–Sb (2.59 Å) and 3.9 Zn–Sb (2.62 Å) bonds per nm², for the two new faces together.", "The slab is bare and stoichiometric. A learned potential (PET-OMat) chose its cut and starting positions, from which r²SCAN+rVV10 relaxed it, with its middle held. A reconstruction may have been missed.", "The remaining notes are on the crystal's structure and ground state.", "Without spin–orbit coupling, a narrow gap in r²SCAN+rVV10 of a compound of Sb, Te, Hg or Tl can be too wide as well as too narrow.", "With spin–orbit coupling a gap in r²SCAN+rVV10 is usually too narrow, so it needn't be nearer the real one than the gap without."], "values": {"surface_energy_J_per_m2": 0.76, "ionisation_energy_eV": 4.71, "electron_affinity_eV": 3.88, "ionisation_energy_hse06_eV": 4.85, "electron_affinity_hse06_eV": 3.68, "gap_at_face_eV": 0.11, "empty_surface_states_below_conduction_bottom_eV": 0.73, "tensile_surface_stress_averaged_over_directions_N_per_m": 0.7, "outer_atoms_move_out_from_slab_middle_A": {"Sb": {"least": 0.11, "greatest": 0.42}, "Zn": -0.49, "Si": -0.52}}, "structure": {"cell": {"a": 6.038, "c": 11.898}, "sites": [["Zn", "4a", 0, 0, 0], ["Si", "4b", 0, 0, 0.5], ["Sb", "8d", 0.2541, 0.25, 0.125]], "relaxed_in": "r²SCAN+rVV10", "starting_structure": "a calculated one from the Alexandria database", "slab": {"atoms": 40, "thickness_A": 21.3, "surface_cell": {"a": 7.32, "b": 7.32, "gamma": 108.7}}}, "ground_state": {"method": "r²SCAN+rVV10", "program": "dft", "energy_above_hull_meV_per_atom": 40, "magnetic_order": "none"}, "notes_on_the_results": {"notes": ["The values leave out spin–orbit coupling, which takes the crystal's gap from 0.83 to 0.64 eV, and can move both band edges."]}, "run_times": {"this_property": ["The learned potential PET-OMat, first guess at the structure, which DFT may not use (8 atoms): 9 s on 4 vCPUs (AMD EPYC).", "The learned potential PET-OMat, screening and relaxations of candidate slabs, 3 runs (at most 128 atoms): from 27 s (1 face) to 4.8 min (13 faces) on 16 vCPUs (AMD EPYC), summing to 6.3 min.", "r²SCAN+rVV10 relaxation in a fixed cell, 6 runs (cell with vacuum): from 34 s (24 atoms, 16 k-points, 5 steps) to 1.8 min (64 atoms, 8 k-points, 8 steps) on 16 vCPUs (AMD EPYC), summing to 7.5 min.", "r²SCAN+rVV10 single point, 13 runs: from 13 s (16 atoms, 96 k-points) to 2.6 min (64 atoms, 49 k-points, cell with vacuum) on 16 vCPUs (AMD EPYC), summing to 9.6 min.", "r²SCAN+rVV10 single point (24 atoms, 9 k-points, cell with vacuum): 33 s on 4 vCPUs (AMD EPYC).", "r²SCAN+rVV10 single point, 2 runs: 7 s (8 atoms, 128 k-points) and 38 s (16 atoms, 105 k-points) on 4 vCPUs (Intel Xeon 6975P-C).", "r²SCAN+rVV10 single point with band energies, 3 runs (cell with vacuum): from 60 s (40 atoms, 16 k-points, bands at 20 k-points) to 2.6 min (64 atoms, 15 k-points, bands at 14 k-points) on 16 vCPUs (AMD EPYC), summing to 5.7 min.", "r²SCAN+rVV10 single point with band energies, 2 runs (8 atoms, bands at 1 k-point): 11 s (75 k-points) and 13 s (5×5×5 k-mesh) on 4 vCPUs (AMD EPYC).", "HSE06 single point with band energies (8 atoms, 75 k-points, bands at 5 k-points): 28 s on 16 vCPUs (AMD EPYC).", "HSE06 single point, 3 runs (cell with vacuum): from 75 s (24 atoms, 9 k-points) to 3.6 min (48 atoms, 6 k-points) on 16 vCPUs (AMD EPYC), summing to 8.4 min.", "Together these used 10 vCPU-hours.", "These runs were for 4 cuts of its faces together."]}}